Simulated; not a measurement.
{"formula": "Sr2MgCrN4", "space_group": "Pmmn", "property": "band gap under pressure", "method": {"name": "r²SCAN, from cells of slightly less and more volume with the shape and atoms relaxed, at 0 K", "program": "dft", "known_error": "In our tests of r²SCAN on nine mostly stiff crystals without moments, the gap's dE/d ln V was on average 1.0 eV from the measured one and its dE/dP 7 meV per GPa, though a soft crystal's error per GPa can be many times that."}, "notes": ["The remaining notes are on the crystal's structure and ground state.", "The gap in r²SCAN is typically 20 to 30% too narrow, by our tests."], "caution": "Some of these results are doubtful; see the notes after them.", "structure": {"origin_choice": 2, "cell": {"a": 5.724, "b": 6.939, "c": 6.045}, "sites": [["Sr", "4e", 0.25, 0.0023, 0.2391], ["Mg", "2a", 0.25, 0.25, 0.7896], ["Cr", "2b", 0.25, 0.75, 0.8058], ["N", "4e", 0.25, 0.5346, 0.6554], ["N", "4f", 0.5119, 0.25, 0.0185]], "relaxed_in": "r²SCAN", "starting_structure": "a calculated one from the Alexandria database"}, "values": {"gap_slope_with_pressure_meV_per_GPa": 8.0, "gap_slope_with_log_volume_eV": -0.81, "least_direct_gap_slope_with_log_volume_eV": -0.85, "hydrostatic_bulk_modulus_GPa": 101}, "ground_state": {"method": "r²SCAN", "program": "dft", "energy_above_hull_meV_per_atom": 49, "band_gap_eV": 1.19, "magnetic_order": "none"}, "notes_on_the_results": {"notes": ["With 2% less and more volume (steps of 0.02 in ln V), and the shape and atoms relaxed, the pressure changes by +2.11 and −1.93 GPa, which is a bulk modulus of 101 GPa. Each 1% of volume changes a by 0.35%, b by 0.36% and c by 0.28%.", "The r²SCAN gap changes by +15 meV when squeezed and by −17 meV when stretched, so dE/d ln V is −0.81 eV and dE/dP is 8.0 meV per GPa.", "The least direct gap changes by +16 meV when squeezed and by −17 meV when stretched, so its dE/d ln V is −0.85 eV and its dE/dP is 8.4 meV per GPa.", "In this method a strain lowers the structure's energy, so it is mechanically unstable, and these results are for it with its symmetry kept.", "A slope of under 1 eV in the volume is within the method's error, so even its sign is unsure."]}, "run_times": {"this_property": ["r²SCAN relaxation in a fixed cell, 6 runs (16 atoms, 160 k-points): from 10 s (2 steps) to 19 s (6 steps) on 16 vCPUs (AMD EPYC), summing to 90 s.", "r²SCAN single point with band energies, 3 runs (16 atoms, bands at 43 k-points): from 16 s (36 k-points) to 18 s (48 k-points) on 4 vCPUs (AMD EPYC), summing to 50 s.", "Together these used 27 vCPU-minutes."]}}